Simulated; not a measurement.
{"formula": "LaMg6Ga2", "space_group": "P4/mmm", "property": "optical response and colour of a metal", "method": {"name": "r²SCAN", "program": "dft", "known_error": "In our tests on 21 metals, its reflectance near 633 nm missed the measured one by 4 percentage points in the median, but by 19 to 28 in copper, TiN and AuAl₂, and in an earlier test by 38 in VN."}, "notes": ["The spectrum is that of independent particles, without local fields or spin–orbit coupling. The free electrons' damping isn't calculated, but taken as 0.1 eV. The transitions between bands are smeared by 0.1 eV, and their lifetimes, which would smooth peaks and dips, are left out.", "A reflectance is a flat surface's at normal incidence, and the colour is that of its mirror reflection in daylight. They and ε are means over polarisations. The film is free-standing and has that mean ε, and the sunlight is AM1.5G. The sphere is far smaller than the wavelength, and a value for a range is a mean over photon energy. The dip is the lowest clear local minimum from 390 to 750 nm, and its place is only rough.", "r²SCAN misplaces the f levels of La, so the transitions from or to them are unreliable.", "The lowest plasmon is taken as the first energy at which ε₁ rises through zero with an ε₂ under 2, or under 5 if that zero is sharp. The strongest peak of energy loss can lie far higher. Over 8 eV ε₁ often grazes zero, so the plasmon can be many eV wide, and another zero could have counted. Its energy hasn't been tested against measurement."], "values": {"unscreened_plasma_energy_of_free_electrons_eV": 4.79, "polarisation_of_plasmon_and_onset": "none, as they are those of the mean ε", "lowest_plasmon_eV": 12.05, "interband_onset_eV": null, "reflectance_percent": {"450 nm": 73, "550 nm": 70, "633 nm": 70, "650 nm": 69}, "permittivity_at_633_nm": {"ε1": -15, "ε2": 27}, "dip_in_reflectance": {"wavelength_nm": 670, "reflectance_percent": 68}, "interband_ε2": {"0.5 eV": 61, "0.75 eV": 40, "1 eV": 51, "1.25 eV": 48, "1.5 eV": 39, "2 eV": 26, "3 eV": 8.8, "5 eV": 3.4}, "plasmonic_quality_−ε1/ε2_at_633_nm": 0.56, "colour_CIELAB": {"L*": 88, "a*": 0, "b*": -2, "C*": 2}, "sunlight_absorbed_by_an_opaque_piece_percent": 28, "daylight_through_a_10_nm_film_percent": 17, "width_of_hyperbolic_range_eV": 0.0, "absorption_of_a_small_sphere_in_water_um2_per_um3": {"400 to 700 nm": 11, "700 to 1350 nm": 3.3}, "mean_interband_ε2_from_800_to_2500_nm": 46}, "structure": {"cell": {"a": 4.447, "c": 10.361}, "sites": [["La", "1a", 0, 0, 0], ["Mg", "1b", 0, 0, 0.5], ["Mg", "1d", 0.5, 0.5, 0.5], ["Mg", "4i", 0, 0.5, 0.2784], ["Ga", "2h", 0.5, 0.5, 0.1192]], "relaxed_in": "r²SCAN", "starting_structure": "a calculated one from the Alexandria database"}, "ground_state": {"method": "r²SCAN", "program": "dft", "energy_above_hull_meV_per_atom": 4, "magnetic_order": "none"}, "notes_on_the_results": {"notes": ["The free electrons' plasma energy is 4.79 eV (4.8 across c and 4.9 along c). With the transitions between bands, the lowest plasmon lies at 12.05 eV, where the mean ε₁ rises through zero and ε₂, with the free electrons' part, is 0.13.", "The mean ε₂ of the transitions between bands is already over 1 at 0.3 eV, the lowest energy that is looked at, so no onset is given. A clear window, in which it stays under 1 just above the plasmon, is looked for only where the plasmon lies under 5 eV.", "At 633 nm, depending on the polarisation, it reflects 67% across c and 75% along c, a contrast of 8 points.", "The absorption of a small sphere of it in water has no strong, clear peak between 0.5 and 5 eV, but rises to 163 μm² per μm³ by 5 eV. The sphere's plasmon needs ε₁ near −3.5 and a small ε₂.", "From 0.92 eV to 1.02 eV, ε₁ is negative for one polarisation and positive for another. But to count as hyperbolic it has to be larger in size than ε₂ in both, and no such range is 0.05 eV wide. Within that stretch it comes nearest at 0.96 eV, where ε is 0.85 + 47i across c and −8.9 + 66i along c."]}, "run_times": {"this_property": ["r²SCAN single point with independent-particle optics (9 atoms, 294 k-points, 147-point k-mesh for the optics, 120 bands, k·p interpolation between the k-points): 62 s on 4 vCPUs (AMD EPYC)."]}}